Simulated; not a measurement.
{"formula": "ZnIn2SeS3", "space_group": "P1", "property": "effective masses", "method": {"name": "r²SCAN+rVV10 without spin–orbit coupling or phonons, as the bare bands' conductivity masses, averaged over each edge's carriers at 300 K", "program": "The DFT code and BoltzTraP2 26.3.1", "known_error": "In our tests against HSE06 with spin–orbit coupling, r²SCAN's mean masses were 8% off for the electrons of 12 semiconductors and 13% off for the holes of nine, which were mostly too light."}, "notes": ["A carrier's mass is the harmonic mean over directions.", "The distance to the next band is the least at one k-point, among the states within 0.1 eV of the edge.", "Spin–orbit coupling on its heavy atoms can change the masses markedly.", "The remaining notes are on the crystal's structure and ground state.", "The gap in r²SCAN+rVV10 is typically 20 to 30% too narrow, by our tests."], "values": {"electron_mass_mₑ": 0.21, "electron_masses_by_direction_mₑ": {"at 9° from [11−1]": 0.19, "at 4° from [1−10]": 0.2, "at 18° from the normal to the ab plane": 0.23}, "electron_density_of_states_mass_mₑ": 0.2, "effective_density_of_conduction_states_at_300_K_per_cm3": 2.2e+18, "conduction_bottom_at": "Γ", "distance_to_the_next_conduction_band_eV": 1.42, "hole_mass_mₑ": 0.67, "hole_masses_by_direction_mₑ": {"at 6° from [11−1]": 0.3, "at 25° from the normal to the ac plane": 1.3, "at 26° from [1−10]": 3.0}, "hole_density_of_states_mass_mₑ": 1.1, "effective_density_of_valence_states_at_300_K_per_cm3": 2.9e+19, "valence_top_at": "Γ", "distance_to_the_next_valence_band_eV": 0.05}, "structure": {"cell": {"a": 5.517, "b": 5.527, "c": 6.79, "alpha": 113.39, "beta": 113.33, "gamma": 90.5}, "sites": [["Zn", "1a", 0, 0, 0], ["In", "1a", 0.5049, 0.492, 0.9967], ["In", "1a", 0.7464, 0.2371, 0.4915], ["Se", "1a", 0.1351, 0.6498, 0.7246], ["S", "1a", 0.3532, 0.3751, 0.2514], ["S", "1a", 0.6205, 0.0905, 0.744], ["S", "1a", 0.9047, 0.8644, 0.2512]], "relaxed_in": "r²SCAN+rVV10", "starting_structure": "a calculated one from the Open Quantum Materials Database"}, "ground_state": {"method": "r²SCAN+rVV10", "program": "dft", "energy_above_hull_meV_per_atom": 25, "magnetic_order": "none"}, "run_times": {"this_property": ["r²SCAN+rVV10 single point with band energies, 5 runs (7 atoms, 4×4×4 k-mesh): from 11 s (bands at 170 k-points) to 14 s (bands at 299 k-points) on 16 vCPUs (AMD EPYC), summing to 60 s.", "BoltzTraP2, band interpolation and Boltzmann transport (7 atoms, 4 bands, 705 irreducible k-points): 13 s on 4 vCPUs (AMD EPYC).", "Together these used 17 vCPU-minutes."]}}